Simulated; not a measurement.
{"formula": "Tl3SbSe3", "space_group": "P2_13", "property": "electric field gradients and quadrupole couplings", "method": {"name": "r²SCAN+rVV10", "program": "dft", "known_error": "In our tests on 74 crystals, 83 quadrupole couplings of various elements lay typically 10% from the measured ones, and within 25% four times in five, though small ones can be far off."}, "notes": ["The gradients are for atoms at rest. Vzz is the tensor's principal value of largest size. A coupling is the size of eQVzz/h, for the isotope's tabulated quadrupole moment Q (Stone, IAEA, INDC(NDS)-0833, 2021). A site's number counts its element's sites in the structure's order.", "Spin–orbit coupling is left out, which can move the gradients at and beside Tl and Sb. In our tests it moved some heavy elements' by next to nothing, and Bi's in Bi₂Se₃ by over half.", "We haven't compared a gradient at Tl1, Tl2 and Tl3 with measurement, so the known error doesn't cover it.", "The remaining notes are on the crystal's structure and ground state.", "The gap in r²SCAN+rVV10 is typically 20 to 30% too narrow, by our tests.", "With spin–orbit coupling a gap in r²SCAN+rVV10 is usually too narrow, so it needn't be nearer the real one than the gap without."], "caution": "The crystal's structure or ground state is in some doubt; see the notes after the results.", "structure": {"cell": {"a": 9.45}, "sites": [["Tl", "4a", 0.0505, 0.0505, 0.0505], ["Tl", "4a", 0.5905, 0.5905, 0.5905], ["Tl", "4a", 0.8052, 0.8052, 0.8052], ["Sb", "4a", 0.3021, 0.3021, 0.3021], ["Se", "12b", 0.0529, 0.2368, 0.3962]], "relaxed_in": "r²SCAN+rVV10", "starting_structure": "a calculated one from the Materials Project"}, "values": {"sites": {"Tl1": {"Vzz_1e21_V_per_m2": -7.31, "asymmetry": 0.0}, "Tl2": {"Vzz_1e21_V_per_m2": -6.55, "asymmetry": 0.0}, "Tl3": {"Vzz_1e21_V_per_m2": -7.23, "asymmetry": 0.0}, "Sb": {"Vzz_1e21_V_per_m2": -19.4, "asymmetry": 0.0, "Vzz_axis": "along ⟨111⟩", "isotope": "121Sb", "quadrupole_coupling_size_MHz": 255, "highest_NQR_line_MHz": 76.4}, "Se": {"Vzz_1e21_V_per_m2": 24.6, "asymmetry": 0.21}}}, "ground_state": {"method": "r²SCAN+rVV10", "program": "dft", "energy_above_hull_meV_per_atom": 0, "magnetic_order": "none"}, "notes_on_the_results": {"notes": ["Among the atoms of Sb, Vzz lies along 4 different directions.", "By Löwdin's projections, Sb's p orbital along the axis of Vzz holds 1.03 electrons, and the two across it 0.79 each on average. These counts move charge from anions to cations, so they compare only between sites with like neighbours, and to about 0.03 electron. In our tests such counts followed large changes of a gradient, but not always those of about 10%.", "The remaining notes are on the crystal's structure and ground state.", "Learned potentials relaxed some other structures of this formula and put them higher, and DFT didn't calculate them, so one may still be lower.", "The ground state's band edges weren't searched for again with spin–orbit coupling, so its gap with that may be too wide."]}, "run_times": {"this_property": ["r²SCAN+rVV10 single point with electric field gradients (28 atoms, 54 k-points): 20 s on 16 vCPUs (AMD EPYC).", "r²SCAN+rVV10 single point (28 atoms, 54 k-points): 29 s on 16 vCPUs (AMD EPYC).", "Together these used 13 vCPU-minutes."]}}